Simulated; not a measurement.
{"formula": "Zn2CoO4", "space_group": "P4_122", "property": "dielectric response", "method": {"name": "r²SCAN+U (U = 2.3 eV on Co) finite displacements for the vibrations and the Born charges, by forces and Berry phases, and HSE06 perturbation theory for the electronic permittivity, at 0 K, in its magnetic order", "program": "dft", "known_error": "In our tests of this method on magnetic insulators in which HSE06 gave a value, most of them with a U, the electronic permittivity was typically 5% from the measured one (12 crystals, whose mean errors reached 10%), and the static one typically 7% (15, many measured at room temperature, whose mean errors reached 21%)."}, "notes": ["Perturbation theory here doesn't take r²SCAN with spin, so the electronic permittivity is HSE06's, on the same structure.", "The indices and the reflectance, at normal incidence, hold well below the gap and above the vibrations, and the polarisability is by Clausius and Mossotti's relation. A single permittivity is a mean over directions, and the single index and the reflectance follow from the mean electronic permittivity. The principal indices are listed lowest first, and the birefringence is their spread.", "Tensors have x along a and y in the plane of a and b, and a Born tensor is that of the atom at its site's listed position, with a row for each direction of the field. An element's sites are numbered in the structure's order.", "The listed frequencies are harmonic, at Γ and transverse, with each degenerate set given once. Stability away from Γ wasn't calculated.", "The static permittivity is for a cell that keeps its shape, so it leaves out any part from a piezoelectric strain.", "The remaining notes are on the crystal's structure and ground state.", "In our tests on oxides, the gap in r²SCAN with a U missed measured ones by 0.5 eV on average, and was about as often too wide as too narrow.", "r²SCAN+U can choose the wrong magnetic order, or give one to a crystal that really has none."], "caution": "Some of these results are doubtful; see the notes after them.", "structure": {"cell": {"a": 5.862, "c": 8.211}, "sites": [["Zn", "4a", 0, 0.25, 0], ["Zn", "4c", 0.2505, 0.2505, 0.375], ["Co", "4b", 0.5, 0.2574, 0], ["O", "8d", 0.033, 0.2735, 0.7498], ["O", "8d", 0.2718, 0.4824, 0.9813]], "relaxed_in": "r²SCAN+U (U = 2.3 eV on Co)", "starting_structure": "a calculated one from the Alexandria database"}, "values": {"static_permittivity": 12.2, "electronic_permittivity": 5.9, "ionic_permittivity": 6.29, "refractive_index": 2.43, "principal_refractive_indices": [2.385, 2.45, 2.45], "birefringence": 0.065, "reflectance_below_the_gap": 0.174, "electronic_polarisability_Å3_per_formula_unit": 10.4, "static_permittivity_tensor": [[12.8, 0, 0], [0, 12.8, 0], [0, 0, 11.0]], "electronic_permittivity_tensor": [[6.0, 0, 0], [0, 6.0, 0], [0, 0, 5.69]], "born_charges_e": [{"site": "Zn1", "mean": 2.38, "tensor": [[3.4, 0, -0.74], [0, 1.41, 0], [-0.44, 0, 2.33]]}, {"site": "Zn2", "mean": 2.46, "tensor": [[2.56, -0.12, 0.41], [-0.12, 2.56, -0.41], [-0.1, 0.1, 2.27]]}, {"site": "Co", "mean": 2.99, "tensor": [[3.3, 0, 1.15], [0, 3.28, 0], [0.92, 0, 2.38]]}, {"site": "O1", "mean": -2.12, "tensor": [[-2.66, -0.71, -0.15], [-0.73, -2.26, 0.03], [-0.11, 0.08, -1.45]]}, {"site": "O2", "mean": -1.79, "tensor": [[-1.66, 0.55, 0.03], [0.69, -1.68, 0.26], [-0.2, 0.11, -2.04]]}], "infrared_active_frequencies_cm-1": [119, 125, 152, 156, 164, 166, 175, 187, 212, 236, 265, 289, 293, 304, 333, 360, 396, 397, 429, 437, 451, 488, 504, 514, 544, 562, 576, 611, 628, 635, 645], "permittivity_that_each_adds": [0.17, 0.0, 0.09, 0.33, 0.01, 0.0, 0.05, 0.16, 0.6, 0.21, 0.03, 1.1, 0.18, 0.12, 0.07, 0.11, 0.12, 0.0, 0.02, 1.03, 0.0, 0.01, 0.07, 0.19, 0.89, 0.23, 0.25, 0.01, 0.14, 0.04, 0.07], "other_optical_frequencies_cm-1": [103, 115, 120, 145, 159, 167, 191, 191, 272, 286, 293, 318, 322, 355, 363, 398, 449, 449, 491, 502, 508, 521, 531, 544, 567, 576, 589, 590, 659, 673], "highest_polar_longitudinal_frequency_cm-1": 687}, "ground_state": {"method": "r²SCAN+U", "program": "dft", "energy_above_hull_meV_per_atom": 79, "magnetic_order": "antiferromagnetic"}, "notes_on_the_results": {"notes": ["Of the 6.29 that the ions add to the mean permittivity, 1.10 comes from the vibration at 289 cm⁻¹ (kinetic energy 49% Zn, 36% Co and 15% O), 1.03 from that at 437 cm⁻¹ (79% O and 18% Co) and 0.89 from that at 544 cm⁻¹ (77% O and 21% Co). The lowest vibration that adds 0.1 or more is at 119 cm⁻¹ (66% Zn, 17% Co and 17% O), and adds 0.17. The polar vibrations' mean frequency, weighted by what each adds and taken over inverse squares, is 273 cm⁻¹.", "The lowest optical vibration's kinetic energy is 93% Zn, and the highest one's 100% O.", "Where the gap without exact exchange is narrow or closed, as it is here, HSE06's electronic permittivity can be far off.", "For comparison, the crystal was relaxed again and calculated wholly in PBEsol, with a U of 3.32 eV on Co. Its volume there is 0.6% smaller. Its gap on the k-mesh is then 0.51 eV. That gives a mean electronic permittivity of 9.71 and a static one of 16.6, with the lowest vibration at 100 cm⁻¹. That relaxation, and any run in PBEsol with phonons or Berry phases, count in this record's times, but not in its values."]}, "run_times": {"this_property": ["r²SCAN+U finite-difference Γ-point phonons with their ground state (28 atoms, 96 k-points, spin-polarised): 55 min on 16 vCPUs (Intel Xeon).", "r²SCAN+U single point with Berry-phase polarisation, 22 runs (28 atoms, 245 k-points, spin-polarised): 1.7 to 6.7 min each on 16 vCPUs (Intel Xeon), summing to 92 min.", "HSE06 single point (28 atoms, 36 k-points, spin-polarised): 22 min on 16 vCPUs (Intel Xeon).", "HSE06 DFPT permittivity and Born charges with their ground state (28 atoms, 36 k-points, further k-points of its own for the field's response, spin-polarised): 13 min on 32 vCPUs (Intel Xeon).", "PBEsol+U single point, 2 runs (28 atoms, 36 k-points, spin-polarised): 34 to 44 s each on 4 vCPUs (AMD EPYC).", "PBEsol+U single point, 2 runs (28 atoms, spin-polarised): 28 s (150 k-points) and 49 s (256 k-points) on 16 vCPUs (AMD EPYC).", "PBEsol+U search for the lowest filling of the orbitals (28 atoms, 8 k-points, spin-polarised, light settings): 1.8 min on 4 vCPUs (AMD EPYC).", "PBEsol+U relaxation (28 atoms, 64 k-points, spin-polarised, 5 steps): 40 s on 16 vCPUs (AMD EPYC).", "PBEsol+U single point with band energies, 2 runs (28 atoms, 150 k-points, spin-polarised): 29 s (bands at 11 k-points) and 52 s (bands at 108 k-points) on 16 vCPUs (AMD EPYC).", "PBEsol+U DFPT Γ-point phonons, permittivity and Born charges with their ground state (28 atoms, 150 k-points, further k-points of its own for the field's response, spin-polarised): 37 min on 16 vCPUs (Intel Xeon).", "Together these used 63 vCPU-hours."]}}